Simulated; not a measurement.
{"formula": "Mn3Ni9Ga3Al", "space_group": "Pm-3m", "property": "relaxed structure and formation energy", "method": {"name": "r²SCAN", "program": "dft", "known_error": "On magnetic metals in our tests, it missed measured formation enthalpies by 0.08 eV per atom and volumes by 2% on average. Its competing phases and elements may have used any of our builds. Put on one zero, their energies agreed within 0.13 meV per atom in nine of ten, but about one magnetic run in fifty ended in another state."}, "notes": ["A learned potential took the relaxation's first steps, and DFT finished it. No distortion of lower symmetry was looked for, except any that an order of spins or orbitals brings, so the crystal may be unstable against one.", "The hull is built from a list of measured and predicted phases of these elements, in the same method. Most of those were relaxed by a learned potential and then loosely by DFT, which in a few left the potential's cell as it was.", "In our tests the cohesive energies of 22 transition metals missed by 0.4 eV per atom on average, and a compound carries its elements' errors in proportion.", "The states at the Fermi level are averaged over about 0.1 eV.", "A label such as Ni1 counts that element's sites, in the structure's order.", "Our list of phases has no other structure of this formula, so none was compared.", "r²SCAN can give a metal moments that are too large, or that the real one lacks, and can choose the wrong order."], "caution": "Some of these results are doubtful; see the notes after them.", "values": {"formation_energy_eV_per_atom": -0.369, "energy_above_hull_meV_per_atom": 30, "cohesive_energy_eV_per_atom": 4.35, "band_gap_eV": 0.0, "states_at_fermi_level_per_eV_per_atom": 0.63, "unenhanced_sommerfeld_coefficient_mJ_per_K2_per_mol_of_atoms": 1.48, "density_g_per_cm3": 8.19, "volume_Å3_per_atom": 11.78, "magnetic_order": "ferromagnetic", "kind_of_order_is_decided_in_this_method": true, "net_moment_μB_per_formula_unit": 15.21, "dimensions_of_bonding": 3, "is_polar": false, "nearest_neighbours_Å": {"Ni–Ni": 2.45, "Ni–Ga": 2.47, "Mn–Ni": 2.49, "Ni–Al": 2.52}, "neighbours": {"Mn": "8 Ni at 2.49 Å, 4 Ga at 2.87 Å and 2 Al at 2.87 Å", "Ni1": "8 Ni at 2.45 Å and 6 Ga at 2.87 Å", "Ni2": "7 Ni (1 at 2.45, 3 at 2.83 and 3 at 2.91 Å), 3 Ga at 2.47 Å, 3 Mn at 2.49 Å and 1 Al at 2.52 Å", "Ga": "10 Ni (8 at 2.47 and 2 at 2.87 Å) and 4 Mn at 2.87 Å", "Al": "8 Ni at 2.52 Å and 6 Mn at 2.87 Å"}, "lowest_mixture_of_other_formulas": [{"formula": "Ni2MnGa", "space_group": "I4/mmm", "share_of_atoms": 0.75, "formation_energy_eV_per_atom": -0.391, "structure_is_from": "the Materials Project"}, {"formula": "Ni3Al", "space_group": "Pm-3m", "share_of_atoms": 0.25, "formation_energy_eV_per_atom": -0.424, "structure_is_from": "the Materials Project"}], "energy_above_that_mixture_meV_per_atom": 30}, "structure": {"cell": {"a": 5.733}, "sites": [["Mn", "3c", 0, 0.5, 0.5], ["Ni", "1a", 0, 0, 0], ["Ni", "8g", 0.2465, 0.2465, 0.2465], ["Ga", "3d", 0.5, 0, 0], ["Al", "1b", 0.5, 0.5, 0.5]], "relaxed_in": "r²SCAN", "before_relaxation": {"source": "a calculated one, made by putting other elements into a structure from the Materials Project or the Crystallography Open Database and relaxing it with the learned potential PET-OMat", "space_group": "Pm-3m", "cell": {"a": 5.759}, "sites": [["Mn", "3c", 0, 0.5, 0.5], ["Ni", "1a", 0, 0, 0], ["Ni", "8g", 0.2493, 0.2493, 0.2493], ["Ga", "3d", 0.5, 0, 0], ["Al", "1b", 0.5, 0.5, 0.5]]}}, "notes_on_the_results": {"notes": ["In a separate calculation of its elastic constants at 0 K, a strain lowered the structure's energy, so it came out mechanically unstable. These values are for it undistorted.", "The formation energy is relative to antiferromagnetic δ-Mn (lower in r²SCAN than its usual form), ferromagnetic fcc Ni, α-Ga and fcc Al."]}, "run_times": {"relaxation_and_ground_state": ["The learned potential PET-OMat, first guess at the structure, which DFT may not use (16 atoms): 9 s on 4 vCPUs (AMD EPYC).", "r²SCAN single point, 8 runs (spin-polarised): from 11 s (16 atoms, 54 k-points) to 5.2 min (64 atoms, 108 k-points) on 4 vCPUs, summing to 9.7 min.", "r²SCAN single point, 2 runs (spin-polarised): 4 s (64 atoms, 64 k-points, light settings) and 5 s (32 atoms, 256 k-points) on one H100 GPU.", "r²SCAN relaxation (16 atoms, 256 k-points, spin-polarised, 5 steps): 23 s on 4 vCPUs (AMD EPYC).", "r²SCAN relaxation (32 atoms, 100 k-points, spin-polarised, 10 steps): 8 s on one H100 GPU.", "r²SCAN relaxation, 2 runs (spin-polarised): 30 s (32 atoms, 100 k-points, 2 steps) and 75 s (64 atoms, 64 k-points, 5 steps) on 16 vCPUs (AMD EPYC).", "r²SCAN single point (16 atoms, 256 k-points, spin-polarised, light settings): 31 s on 4 vCPUs (AMD EPYC).", "r²SCAN single point with band energies (16 atoms, 500 k-points, bands at 55 k-points, spin-polarised): 14 s on 16 vCPUs (AMD EPYC).", "Together these used 75 vCPU-minutes and 16 s of an H100."]}}